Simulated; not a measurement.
{"formula": "SiC", "crystal": "4H-SiC", "space_group": "P6_3mc", "property": "how much a point defect lowers the lattice thermal conductivity", "of": {"defect": "Mo on Si's site", "site": "2a (0, 0, 0)", "charge": 1, "unpaired_electrons": 1, "guest's_distance_from_that_site_in_r²SCAN_Å": 0.07, "masses_amu": {"Mo": 96.0, "Si": 28.1}, "1e20_per_cm3_as_percent_of_the_atoms": 0.1}, "series": ["Defects on Si's site in 4H-SiC, at a charge of +1, as scatterers of heat", "Mo on Si's site in 4H-SiC, at each charge, as a scatterer of heat", "Mo on Si's site in different crystals, at a charge of +1, as a scatterer of heat"], "method": {"programs": "VASP 6.6.1 for the forces, phono3py 4.13 for three-phonon scattering and the Boltzmann equation, FourPhonon 1.3 for four-phonon scattering, and our own scripts for the sum over the three lowest branches, isotope scattering (by Tamura's formula), relaxations, force constants and T-matrix", "steps": ["The defect's spin and starting structure were taken from a separate search of ours in VASP, among several structures. By that search's energies in r²SCAN, set against HSE06's band edges, this is its stable charge for Fermi levels from 0.8 to 1.36 eV above the valence-band top, in a gap of 3.14 eV.", "It was relaxed in r²SCAN in supercells of 72 and 256 sites, and from r²SCAN's structure in HSE06 and in PBEsol in 72, each at that method's own lattice constants, in a uniform background charge, with its spin held. Since one k-point can distort a defect in the small supercell, r²SCAN relaxed it there with 3 symmetric ones, and the force that one alone then leaves was taken out of the other two methods' relaxations. Its distances and stretching constants are given for the large supercell in r²SCAN, and for the small one in the other two. ", "In each of those, force constants were calculated for the guest and its first neighbours, and for any far-moved or spin-bearing atoms and their neighbours, by moves of ±0.02 Å, with symmetry used for equivalent atoms. In r²SCAN's small supercell that was done for the nearest 18 atoms, out to about the second neighbours, and every method takes the outer ones' part from there. HSE06 and PBEsol take the change from the small supercell to the large one from r²SCAN. Further out, to about 8 Å, the change in the force constants comes from the defect's strain and the pure crystal's third-order constants.", "Each phonon's rate of scattering is the T-matrix's, which holds to all orders for one defect in an endless crystal (after Mingo and others, 2010). It's averaged over the defect's orientations, multiplied by the concentration, and added to the phonon's other rates. A rate that is given for a frequency is a weighted mean over the phonons within about 12% of it, each scaled to it as the fourth power (or within about 20% and as the square, for the pure crystal's). So near a sharp resonance it can be far from the rate at that very frequency. Mass and bonds interfere, so their separate parts don't add up to the whole. A resonance here is a frequency at which one scattering channel's phase shift rises through an odd multiple of π/2, where that channel scatters as strongly as it can. It may be sharp or very broad, and is counted only if the shift goes on by at least 0.1π before it falls back. The shifts are found with the crystal's spectrum smoothed over about 0.2% of its highest frequency, so a resonance that needs a sharper feature of that spectrum, such as a flat band's edge, isn't counted. In 200 tests on coarser grids of frequencies and wavevectors, 96% gave the same result within 3%. In the others the lowest resonance moved by up to 60%, or was found on only one grid.", "The pure crystal was relaxed in each method, at 0 K and with no thermal expansion. HSE06's was relaxed in r²SCAN with the hybrid's change in the forces and stress added, as found in a supercell of 72 atoms.", "Its harmonic force constants come from moving each atom by ±0.02 Å, in r²SCAN in a supercell of 256 atoms. HSE06's and PBEsol's are those, plus the method's own difference from r²SCAN in 72 atoms. Each supercell has one k-point, away from Γ, and a cutoff of 420 eV. The dipoles' long-range part has VASP's Born charges in PBEsol, and the electronic permittivity in r²SCAN from our DFT code. It's multiplied by 1.02 in HSE06 and 0.92 in PBEsol, as fitted to their distant force constants.", "Its third- and fourth-order constants were fitted to the forces in small, randomly shaken supercells, in r²SCAN and in PBEsol. HSE06 has no fit of its own. It takes r²SCAN's, with the third order multiplied by 1.03, the ratio of the two methods' cubic forces in one shaken supercell.", "The conductivity is the lattice's alone, with three-phonon, four-phonon and natural isotope scattering, and is a mean over directions unless one is named. Relaxation times were summed over a mesh of 3,703 wavevectors, except in the three lowest branches, which our own script summed over 6,000 distinct ones that crowd towards Γ. There the three- and four-phonon rates are interpolated, with the three-phonon ones near Γ calculated on meshes two and four times as fine. For longer waves than were calculated, both are taken to fall as the square of the frequency. What the full solution of the Boltzmann equation adds to the relaxation times' result was taken from a mesh of 1,125 wavevectors, and the tunnelling between branches was added."], "known_error": "This method missed our pass mark against measurements at 300 K. For 11 impurities that give few free carriers, r²SCAN's added thermal resistivity is typically off by a factor of 1.6, either way, where the mark was 1.5. The worst three are off by 2.5 to 3, and the conductivity itself typically by 22%. Of 21 pairs of their samples that differ clearly, 15 are in the right order. A twelfth impurity gave no result. It's much worse for dopants that give free carriers. For five in Si, 3C-SiC and GaN, the measured added resistivity is typically four times r²SCAN's, and can be far more, probably because the carriers' own scattering is left out. So these values aren't those of a crystal with that many free carriers. The change in the force constants is cut off beyond the nearest atoms, in every method alike. Against r²SCAN's own forces for a frozen sound wave, on ten dopants, that put the bonds' part of the scattering off by about 10% in the middle of the acoustic band, and by a typical factor of 1.5 (2.7 at worst) at the lowest frequencies tested, either way. Against published calculations of 12 defects, r²SCAN's added resistivity is within 40% for nine. For three shallow dopants it's about two to four times smaller than theirs, which we haven't explained."}, "results": {"r²SCAN": {"mean_conductivity_at_300_K_without_free_carriers_W_per_m_K": {"pure": 412, "1e17 per cm³": 408, "1e18 per cm³": 383, "1e19 per cm³": 291, "1e20 per cm³": 149, "1e21 per cm³": 49.5}, "defects_per_cm3_that_lower_it_by": {"a tenth": 1.6e+18, "half": 4e+19}, "with_1e20_defects_per_cm3": {"fall_at_300_K_percent": 64, "added_thermal_resistivity_at_300_K_m_K_per_kW": 4.3, "conductivity_at_300_K_with_part_of_the_scattering_W_per_m_K": {"the change of mass alone": 180, "the change of the bonds alone": 239}, "other_conductivities_W_per_m_K": {"across c, at 300 K": {"pure": 438, "with_defects": 153}, "along c, at 300 K": {"pure": 360, "with_defects": 140}, "at 200 K": {"pure": 898, "with_defects": 231}, "at 400 K": {"pure": 260, "with_defects": 113}, "at 600 K": {"pure": 150, "with_defects": 79.9}, "with boundaries that limit free paths to 20 nm, at 300 K": {"pure": 32.1, "with_defects": 24.5}, "with boundaries that limit free paths to 100 nm, at 300 K": {"pure": 93.8, "with_defects": 49.1}, "with boundaries that limit free paths to 1000 nm, at 300 K": {"pure": 233, "with_defects": 77.8}}, "below_which_half_of_the_heat_is_carried_by_relaxation_times_at_300_K": {"frequency_THz": {"pure": 5.1}, "free_path_nm": {"pure": 700}}, "mean_scattering_rates_of_phonons_at_300_K_per_ns": {"2 THz": {"by_the_defects": 0.93, "by_their_mass_alone": 0.5, "by_their_bonds_alone": 0.24, "in_the_pure_crystal": 1.9}, "3 THz": {"by_the_defects": 10, "by_their_mass_alone": 3.5, "by_their_bonds_alone": 1.3, "in_the_pure_crystal": 6.6}, "4 THz": {"by_the_defects": 270, "by_their_mass_alone": 19, "by_their_bonds_alone": 4.6, "in_the_pure_crystal": 6.6}, "6 THz": {"by_the_defects": 200, "by_their_mass_alone": 330, "by_their_bonds_alone": 64, "in_the_pure_crystal": 22}, "8 THz": {"by_the_defects": 110, "by_their_mass_alone": 92, "by_their_bonds_alone": 120, "in_the_pure_crystal": 30}, "12 THz": {"by_the_defects": 84, "by_their_mass_alone": 60, "by_their_bonds_alone": 53, "in_the_pure_crystal": 100}}}, "lowest_resonance": {"frequency_THz": 4.1}, "the_guest's_neighbours": [{"to": "3 C", "distance_Å": 1.99, "stretching_constant_eV_per_Å2": 14.1}, {"to": "1 C", "distance_Å": 2.01, "stretching_constant_eV_per_Å2": 12.6}], "Si's_neighbours_in_the_pure_crystal": [{"to": "4 C", "distance_Å": 1.88, "stretching_constant_eV_per_Å2": 10.2}], "principal_stiffnesses_against_moving_that_atom_alone_eV_per_Å2": {"Mo": [20.9, 25.3, 34.5], "Si in the pure crystal": [25.7, 26.7, 26.7]}}, "HSE06": {"no_result": "In r²SCAN, its distortion in the large supercell is much like that in the small one, but turned or mirrored. So the force constants that HSE06 takes from r²SCAN don't fit its own, and no values are given."}, "PBEsol": {"no_result": "In r²SCAN, its distortion in the large supercell is much like that in the small one, but turned or mirrored. So the force constants that PBEsol takes from r²SCAN don't fit its own, and no values are given."}}, "agreement": "Fewer than two methods gave a result, so there's nothing to compare.", "structure": {"host": {"cell_in_Å": {"r²SCAN": {"a": 3.076, "c": 10.071}, "HSE06": {"a": 3.069, "c": 10.048}, "PBEsol": {"a": 3.079, "c": 10.08}}, "sites_in_r²SCAN": [["Si", "2a", 0.0, 0.0, 0.0], ["Si", "2b", 0.3333, 0.6667, 0.25], ["C", "2a", 0.0, 0.0, 0.1874], ["C", "2b", 0.3333, 0.6667, 0.4381]], "starting_structure": "a calculated one from the Alexandria database"}, "the_guest's_place_in_r²SCAN_as_fractions_of_the_cell": [0.005, 0.003, 0.993], "nearby_atoms_in_r²SCAN_in_Å_from_the_guest_with_x_along_a_and_y_in_the_plane_of_a_and_b": [["Mo", 0.0, 0.0, 0.0], ["C", 1.65, 0.94, -0.57], ["C", -1.67, 0.91, -0.61], ["C", -0.04, -1.9, -0.61], ["C", 0.01, 0.01, 2.01], ["C", -0.01, -0.01, -3.05], ["Si", 1.55, 0.89, -2.48], ["Si", -1.58, 0.89, -2.49], ["Si", -0.01, -1.82, -2.49], ["Si", -1.56, 2.69, 0.07], ["Si", 1.55, -2.7, 0.07], ["Si", 3.12, -0.02, 0.08], ["Si", 1.54, 2.71, 0.08], ["Si", -3.14, -0.03, 0.08], ["Si", -1.59, -2.71, 0.08], ["Si", -1.56, -0.9, 2.6], ["Si", -0.01, 1.8, 2.61], ["Si", 1.56, -0.91, 2.61]]}, "notes": {"on all the methods": ["These values are for this defect alone, spread at random, with no clusters or precipitates. The higher concentrations may be far more than the crystal can dissolve.", "A charged defect comes with free carriers or with other defects that balance its charge, and their own scattering is left out, as is any heat that carriers conduct. For a shallow dopant, the free carriers can scatter more than the dopant does.", "The charge's pull on the ions is included only within the supercell. In 16 tests in r²SCAN, carrying it on to 11 Å by Coulomb's law typically raised the added resistivity by about 10% (from −4 to +21%), so it's probably a little low here, unless other charges screen that pull. The rates at the lowest frequencies typically rose by half, and at most nearly threefold, while some others fell. In 56 more tests it moved the lowest resonance by over 10% in about a tenth, and at most by a factor of two.", "Scattering by the defect's spin, or by its hopping between equivalent distortions, is left out.", "Spin–orbit coupling is left out.", "In r²SCAN, the added resistivity at 1e20 per cm³ changes by 3.7% without the finest mesh of wavevectors, by relaxation times, and by 3.7% if the second neighbours' own force constants come from the strain alone.", "The pure crystal's own force constants and scattering rates were calculated once beforehand, in 392 core-hours, which the runs below leave out.", "VASP prints its BRMIX warning once in a charged cell's first, rough run, since that starts from neutral atoms' density. That one is harmless."]}, "run_times": ["r²SCAN relaxation in VASP, 3 runs (72 to 256 atoms): 1,197 to 10,829 s each on 32 vCPUs (AMD EPYC).", "r²SCAN relaxation in VASP (72 atoms): 135 s on 16 vCPUs (AMD EPYC).", "r²SCAN force constants in VASP, 5 runs (72 atoms): 365 to 2,227 s each on 16 vCPUs (AMD EPYC).", "the change in the force constants, and the supercell's stability, 7 runs: 1 to 2 s each on 4 vCPUs (AMD EPYC, Intel Xeon).", "r²SCAN force constants in VASP, 4 runs (256 atoms): 3,140 to 5,356 s each on 32 vCPUs (AMD EPYC).", "the T-matrix, and the Boltzmann equation in phono3py, 3 runs: 252 to 332 s each on 16 vCPUs (AMD EPYC, Intel Xeon).", "the scattering's phase shifts, for any resonances, 3 runs: 70 to 89 s each on 16 vCPUs (Intel Xeon).", "HSE06 relaxation in VASP, 2 runs (72 atoms): 1,321 to 2,201 s each on 16 vCPUs (AMD EPYC).", "HSE06 single point, with the orbitals' phases, in VASP (72 atoms): 1,379 s on 16 vCPUs (AMD EPYC).", "HSE06 force constants in VASP, 3 runs (72 atoms): 4,636 to 11,320 s each on 16 vCPUs (Intel Xeon).", "PBEsol relaxation in VASP (72 atoms): 191 s on 16 vCPUs (AMD EPYC).", "PBEsol force constants in VASP, 2 runs (72 atoms): 261 to 1,569 s each on 16 vCPUs (Intel Xeon)."]}